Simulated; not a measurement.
{"formula": "Ca2LaTaO6", "space_group": "Pc", "property": "piezoelectric response", "method": {"name": "r²SCAN, from the Berry phases and stresses of strained cells, the Born charges and the vibrations at Γ, at 0 K", "program": "dft", "known_error": "In our tests of r²SCAN on three crystals like wurtzite, d₃₃ was 2 to 20% from the measured one, and a soft crystal's coefficients, or those whose electrons' and atoms' parts largely cancel, can be much further off."}, "notes": ["The coefficients are the independent ones of one domain, in Voigt's notation, with x along a and y in the plane of a and b. e is for a held strain, and d for a free crystal. Both change sign in the inverted crystal.", "The values leave out spin–orbit coupling.", "The remaining notes are on the crystal's structure and ground state.", "In a wide-gap oxide of Ti, V, Nb, Ta, Mo or W, the gap in r²SCAN is typically 0 to 15% below the measured edge of absorption, by our tests."], "values": {"largest_longitudinal_e_C_per_m2": 0.57, "largest_longitudinal_d_pC_per_N": 6.5, "largest_shear_d_pC_per_N": 9.7, "size_of_hydrostatic_d_pC_per_N": 1.2, "largest_longitudinal_g_mV_m_per_N": 20.2, "largest_thickness_coupling_k2_percent": 0.5, "largest_shear_thickness_coupling_k2_percent": 1.6, "largest_clamped_film_e31f_C_per_m2": 1.08, "largest_harvesting_figure_GPa": 3.6, "e_C_per_m2": {"e11": 0.21, "e12": -0.58, "e13": -0.15, "e15": -0.09, "e24": -0.15, "e26": -0.07, "e31": -0.33, "e32": 0.47, "e33": -0.12, "e35": 0.46}, "d_pC_per_N": {"d11": 2.8, "d12": -3.9, "d13": -0.1, "d15": -2.3, "d24": -2.1, "d26": -1.2, "d31": -2.9, "d32": 4.6, "d33": -1.8, "d35": 8.7}, "elastic_constants_GPa": {"C11": 234, "C12": 112, "C13": 90.8, "C22": 237, "C23": 86.6, "C33": 217, "C44": 75.5, "C55": 64.8, "C66": 70.1, "C15": 0.1, "C25": -16.2, "C35": 16.4, "C46": -5.4}}, "structure": {"cell": {"a": 5.661, "b": 5.901, "c": 9.926, "beta": 124.64}, "sites": [["Ca", "2a", 0, 0.1954, 0], ["Ca", "2a", 0.2287, 0.2478, 0.7458], ["La", "2a", 0.4611, 0.3029, 0.4909], ["Ta", "2a", 0.7268, 0.2476, 0.2435], ["O", "2a", 0.0669, 0.068, 0.2984], ["O", "2a", 0.3899, 0.4278, 0.1931], ["O", "2a", 0.4829, 0.0307, 0.6759], ["O", "2a", 0.6167, 0.2979, 0.0162], ["O", "2a", 0.8459, 0.1951, 0.4742], ["O", "2a", 0.9691, 0.4708, 0.8132]], "relaxed_in": "r²SCAN", "starting_structure": "a calculated one from the Materials Project"}, "ground_state": {"method": "r²SCAN", "program": "dft", "energy_above_hull_meV_per_atom": 0, "magnetic_order": "none"}, "notes_on_the_results": {"notes": ["The longitudinal e is largest in size along (x, y, z) = (−0.71, 0.00, 0.70), at −0.57 C/m². Of that, +0.06 comes from the electrons with the atoms held, and −0.63 from the atoms' shifts, to which the vibration at 90 cm⁻¹ (56% La, 25% O and 17% Ca, by kinetic energy) gives −0.74.", "A plate's most nearly longitudinal thickness vibration has a coupling k² of up to 0.5%, with the plate's normal along (x, y, z) = (−0.70, 0.00, 0.71). Along it, the static permittivity with the cell held is 36.2, and the stiffness against stretching is 206 GPa. A shear thickness vibration's k² is up to 1.6%, with the normal along (x, y, z) = (−0.54, 0.64, 0.55). Its motion is along (x, y, z) = (0.45, 0.73, −0.52), with an e of 0.49 C/m² in size and a stiffness at zero field of 53.2 GPa. The static permittivity along that normal is 30.5.", "In a film that its substrate holds in the plane, the transverse coefficient e₃₁,f, which is the charge on its faces for a stretch in the plane, is up to 1.08 C/m² in size, with the film's normal along (x, y, z) = (−0.65, 0.00, 0.76). With that normal, e₃₁,f is +1.08 C/m² for a stretch along (x, y, z) = (0.00, 1.00, 0.00), against +0.41 for one across that. Of the +1.08, −0.13 comes from the electrons with the atoms held, and +1.21 from the atoms' shifts, to which the vibration at 90 cm⁻¹ (56% La, 25% O and 17% Ca, by kinetic energy) gives +1.50. The harvesting figure e₃₁,f²/ε is up to 3.6 GPa, with the normal along (x, y, z) = (−0.77, 0.00, 0.64), where e₃₁,f is 1.06 C/m² in size and the film's relative permittivity is 35.2.", "In size, the largest longitudinal d is 6.5 pC/N, along (x, y, z) = (−0.71, 0.00, 0.71). The largest voltage coefficient g of a plate with electrodes on its faces, which is d over the free crystal's permittivity, both along its normal, is 20.2 mV m/N, along (x, y, z) = (−0.79, 0.00, 0.61). The largest shear coefficient of any cut is 9.7 pC/N in size, with the field along (x, y, z) = (−0.50, 0.56, 0.66), and the shear in a plane that contains the field. The hydrostatic coefficient, which is the polarisation that an equal pressure on all sides gives, is 1.2 pC/N in size."]}, "run_times": {"this_property": ["r²SCAN DFPT Γ-point phonons, permittivity and Born charges with their ground state (20 atoms, 36 k-points, further k-points of its own for the field's response): 2.3 min on 4 vCPUs (AMD EPYC 9R45).", "r²SCAN single point with Berry-phase polarisation, 5 runs (20 atoms, 75 k-points): 30 to 34 s each on 4 vCPUs (Intel Xeon), summing to 2.7 min.", "r²SCAN single point with Berry-phase polarisation, 4 runs (20 atoms, 75 k-points): 13 to 17 s each on 16 vCPUs, summing to 58 s.", "Together these used 35 vCPU-minutes."]}}